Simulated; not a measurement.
{"formula": "Ta5W6Mo", "space_group": "Immm", "property": "Bader charges", "method": {"name": "r²SCAN, with Bader's analysis of the density", "program": "our DFT code", "known_error": "In our tests on over 100 crystals, our DFT code's and VASP's mean charges of an element differed by 0.01 e in the median, and by about 0.3 e at most, in perchlorates, where our DFT code's match a calculation with all the electrons."}, "notes": ["Sites are numbered by element in the order of the structure's list, and are given only where an element's atoms differ by 0.05 e or more.", "A Bader charge is not an oxidation state: in a salt it's usually smaller, and in an alloy it also counts how the atoms share the space.", "Our own script averages the atoms' charges, and gives any maximum of the density on a bond between two like atoms of a non-metal or metalloid to those atoms.", "Electrons between the atoms, as in an electride, count as an atom's unless the density has a maximum there.", "The values leave out spin–orbit coupling."], "values": {"mean_charges_e": {"Ta": 0.7, "W": -0.59, "Mo": 0.06}, "charges_of_unlike_sites_e": {"W1": -0.54, "W2": -0.62}, "mean_basin_volumes_Å3": {"Ta": 14.6, "W": 18.5, "Mo": 15.5}}, "structure": {"cell": {"a": 4.549, "b": 6.426, "c": 13.633}, "sites": [["Ta", "2a", 0, 0, 0], ["Ta", "4i", 0, 0, 0.3328], ["Ta", "4j", 0.5, 0, 0.1663], ["W", "4h", 0, 0.2462, 0.5], ["W", "8l", 0, 0.2519, 0.1651], ["Mo", "2d", 0.5, 0, 0.5]], "relaxed_in": "r²SCAN", "starting_structure": "a calculated one from the Alexandria database"}, "ground_state": {"method": "r²SCAN", "program": "our DFT code", "energy_above_hull_meV_per_atom": 34, "magnetic_order": "none"}, "run_times": {"this_property": ["Our DFT code, r²SCAN single point with Bader charges (12 atoms, 480 k-points): 29 s on 16 vCPUs (AMD EPYC)."]}}